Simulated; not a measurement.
{"formula": "Tl2CuGeBr5", "space_group": "Cmc2_1", "property": "electric field gradients and quadrupole couplings", "method": {"name": "r²SCAN+rVV10", "program": "dft", "known_error": "In our tests on 74 crystals, 83 quadrupole couplings of various elements lay typically 10% from the measured ones, and within 25% four times in five, though small ones can be far off."}, "notes": ["The gradients are for atoms at rest. Vzz is the tensor's principal value of largest size. A coupling is the size of eQVzz/h, for the isotope's tabulated quadrupole moment Q (Stone, IAEA, INDC(NDS)-0833, 2021). A site's number counts its element's sites in the structure's order.", "Spin–orbit coupling is left out, which can move the gradients at and beside Tl. In our tests it moved some heavy elements' by next to nothing, and Bi's in Bi₂Se₃ by over half.", "We haven't compared a gradient at Tl1 and Tl2 with measurement, so the known error doesn't cover it.", "The remaining notes are on the crystal's structure and ground state.", "r²SCAN binds monovalent Cu in halides too weakly against divalent Cu and the metal, by 0.3 to 0.5 eV for each Cu atom in our tests against measurement. So it makes the real CuCl, CuBr and CuI unstable, and halides with less Cu too stable.", "r²SCAN+rVV10 puts Cu's and Ag's filled d levels too high, so such a compound's gap is typically 1 to 2 eV too narrow, and can close."], "caution": "Some of these results are doubtful; see the notes after them.", "structure": {"cell": {"a": 4.146, "b": 18.444, "c": 13.601}, "sites": [["Tl", "4a", 0, 0.1158, 0], ["Tl", "4a", 0, 0.1218, 0.3596], ["Cu", "4a", 0, 0.4527, 0.2743], ["Ge", "4a", 0, 0.1916, 0.6687], ["Br", "4a", 0, 0.0195, 0.6871], ["Br", "4a", 0, 0.3018, 0.0309], ["Br", "4a", 0, 0.316, 0.3152], ["Br", "4a", 0, 0.331, 0.6799], ["Br", "4a", 0, 0.4949, 0.9389]], "relaxed_in": "r²SCAN+rVV10", "starting_structure": "a calculated one from the Alexandria database"}, "values": {"sites": {"Tl1": {"Vzz_1e21_V_per_m2": 6.85, "asymmetry": 0.96}, "Tl2": {"Vzz_1e21_V_per_m2": 5.43, "asymmetry": 0.72}, "Cu": {"Vzz_1e21_V_per_m2": 3.06, "asymmetry": 0.01, "Vzz_axis": "towards a neighbouring Br", "isotope": "63Cu", "quadrupole_coupling_size_MHz": 16.3, "highest_NQR_line_MHz": 8.13}, "Ge": {"Vzz_1e21_V_per_m2": -4.53, "asymmetry": 0.18, "isotope": "73Ge", "quadrupole_coupling_size_MHz": 21.5, "highest_NQR_line_MHz": 3.57}, "Br1": {"Vzz_1e21_V_per_m2": 11.8, "asymmetry": 0.83, "isotope": "79Br", "quadrupole_coupling_size_MHz": 87.9, "highest_NQR_line_MHz": 48.7}, "Br2": {"Vzz_1e21_V_per_m2": -19.4, "asymmetry": 0.31, "isotope": "79Br", "quadrupole_coupling_size_MHz": 145, "highest_NQR_line_MHz": 73.6}, "Br3": {"Vzz_1e21_V_per_m2": -4.53, "asymmetry": 0.04, "isotope": "79Br", "quadrupole_coupling_size_MHz": 33.8, "highest_NQR_line_MHz": 16.9}, "Br4": {"Vzz_1e21_V_per_m2": 21.6, "asymmetry": 0.29, "isotope": "79Br", "quadrupole_coupling_size_MHz": 161, "highest_NQR_line_MHz": 81.6}, "Br5": {"Vzz_1e21_V_per_m2": 5.14, "asymmetry": 0.88, "isotope": "79Br", "quadrupole_coupling_size_MHz": 38.4, "highest_NQR_line_MHz": 21.5}}}, "ground_state": {"method": "r²SCAN+rVV10", "program": "dft", "energy_above_hull_meV_per_atom": 23, "magnetic_order": "none"}, "notes_on_the_results": {"notes": ["Among the atoms of Cu, Vzz lies along 2 different directions.", "By Löwdin's projections, Cu's d orbitals hold 9.90 electrons, and dxy + dx²−y² − (dxz + dyz)/2 − dz² is 0.00, with z along the axis of Vzz. These counts move charge from anions to cations, so they compare only between sites with like neighbours, and to about 0.03 electron. A positive imbalance makes Vzz more positive, but uneven p orbitals, which aren't counted, often outweigh it.", "Where the asymmetry is near 1, Vzz's sign and axis say little.", "The remaining notes are on the crystal's structure and ground state.", "The crystal's relaxation moved far from the starting structure."]}, "run_times": {"this_property": ["r²SCAN+rVV10 single point with electric field gradients (18 atoms, 80 k-points): 26 s on 16 vCPUs (Intel Xeon).", "r²SCAN+rVV10 single point (18 atoms, 80 k-points): 48 s on 16 vCPUs (Intel Xeon).", "Together these used 20 vCPU-minutes."]}}